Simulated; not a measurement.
{"formula": "BaMnP2S8", "space_group": "P-3", "property": "band gap", "method": {"name": "HSE06, without phonons or spin–orbit coupling", "program": "dft", "known_error": "In our tests on 44 magnetic insulators of 3d metals, HSE06 missed the measured gap, mostly an edge of absorption, by 0.7 eV on average, and was usually too wide."}, "notes": ["The least direct gap is taken within one spin.", "HSE06's band edges were sought on its k-mesh, at points where the ground state's bands lie at or near their edges, and where its own levels pointed to a narrower gap. So a place that symmetry doesn't fix is usually taken from those bands, and is only rough.", "HSE06 can hold up moments and open a false gap in a compound that is really a metal, as many with one d electron or a mixed valence are.", "Coordinates of k are in the reciprocal axes of the conventional cell.", "The remaining notes are on the crystal's structure and ground state.", "r²SCAN can choose the wrong magnetic order, or give one to a crystal that really has none."], "caution": "The crystal's structure or ground state is in some doubt; see the notes after the results.", "structure": {"cell": {"a": 5.882, "c": 8.662}, "sites": [["Ba", "1a", 0, 0, 0], ["Mn", "1b", 0, 0, 0.5], ["P", "2d", "1/3", "2/3", 0.2726], ["S", "2d", "1/3", "2/3", 0.0418], ["S", "6g", 0.0026, 0.3217, 0.6657]], "relaxed_in": "r²SCAN", "starting_structure": "a calculated one from the Alexandria database"}, "values": {"band_gap_eV": 0.62, "gap_type": "indirect", "valence_top_at": "near k = (0.67, −0.33, 0.22)", "conduction_bottom_at": "M", "least_direct_gap_eV": 0.91, "least_direct_gap_at": "near k = (0.24, 0.18, 0.04)"}, "ground_state": {"method": "r²SCAN", "program": "dft", "energy_above_hull_meV_per_atom": 98, "band_gap_eV": 0.48, "magnetic_order": "ferromagnetic", "kind_of_order_is_decided_in_this_method": false}, "notes_on_the_results": {"notes": ["Both edges belong to the majority spin.", "The remaining notes are on the crystal's structure and ground state.", "The magnetic order is undecided, since the lowest states are too close to rank with confidence.", "The gap depends on the order: in r²SCAN and on the same k-points, another state, with opposed spins and no net moment, has a gap that is 0.06 eV wider."]}, "run_times": {"this_property": ["HSE06 single point with band energies, 2 runs (12 atoms, 24 k-points, bands at 3 k-points, spin-polarised): 27 s each on 16 vCPUs (AMD EPYC).", "PBEsol+U single point, 6 runs (12 atoms, 12 k-points, spin-polarised): 6 to 9 s each on 4 vCPUs, summing to 45 s.", "PBEsol+U search for the lowest filling of the orbitals (12 atoms, 12 k-points, spin-polarised, light settings): 4 s on 4 vCPUs (AMD EPYC).", "Together these used 18 vCPU-minutes."]}}